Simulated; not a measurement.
{"formula": "CsTlY2S4", "space_group": "P-6m2", "property": "orbital make-up of the electronic states", "method": {"name": "r²SCAN+rVV10, with Löwdin's projections of the states", "program": "our DFT code", "known_error": "In our tests on 61 crystals, our DFT code and VASP agreed within 0.05 eV on a centre and 1 point on a share nine times in ten, but another choice of orbitals often changes a share by 10 to 60% of itself, and typically moves a centre by 0.1 eV, or by 0.3 for an early metal's d and 0.7 for a metal's p."}, "notes": ["Our DFT code projects the states on free atoms' orbitals, made orthogonal by Löwdin's method, and our own script averages over energy, so counts and shares are approximate.", "A shell's centre is the mean energy of the middle 80% of its filled states, over all its element's atoms, and its marks are the means around their 10% and 90% points. Its count includes its share of the bonds, so a formally empty shell has one too.", "Energies are from the valence-band top, and states are counted down to −17 eV. A shell may have gaps between its marks, so its centre is a mean and needn't be a level. Weight in a distant band can pull a mark far out, and the centre too.", "The shares of the highest filled and the lowest empty state are means over any states that are degenerate with them. Those within 0.3 eV can differ, since a flatter band nearby can outweigh that state.", "The rest of the states lies in shells that aren't named, such as most elements' outer s, or in no orbital, as between the atoms. Most metals' empty p shells aren't projected on, so their neighbours' counts and shares take in part of that weight.", "The empty d shell of Cs isn't projected on, so the other atoms' shares take in part of that weight.", "The d shell of Y is wide enough to take in part of the neighbours' states, so its weight in the filled states can be too high.", "These states are calculated without spin–orbit coupling, which would split Cs 5p and Tl 6p.", "The remaining notes are on the crystal's structure and ground state.", "The gap in r²SCAN+rVV10 is typically 20 to 30% too narrow, by our tests.", "With spin–orbit coupling a gap in r²SCAN+rVV10 is usually too narrow, so it needn't be nearer the real one than the gap without."], "structure": {"cell": {"a": 4.025, "c": 15.469}, "sites": [["Cs", "1a", 0, 0, 0], ["Tl", "1d", "1/3", "2/3", 0.5], ["Y", "2i", "2/3", "1/3", 0.2601], ["S", "2g", 0, 0, 0.3557], ["S", "2h", "1/3", "2/3", 0.1641]], "relaxed_in": "r²SCAN+rVV10", "starting_structure": "a calculated one from the Open Quantum Materials Database"}, "values": {"filled_shells": {"Cs 5p": {"electrons_per_atom": 5.9, "centre_eV": -8.56, "lower_mark_eV": -9.2, "upper_mark_eV": -8.1}, "Tl 6s": {"electrons_per_atom": 1.9, "centre_eV": -4.1, "lower_mark_eV": -5.7, "upper_mark_eV": -0.9}, "Tl 6p": {"electrons_per_atom": 0.9, "centre_eV": null, "lower_mark_eV": null, "upper_mark_eV": -1.7}, "Y 4d": {"electrons_per_atom": 1.7, "centre_eV": null, "lower_mark_eV": null, "upper_mark_eV": -1.4}, "S 3p": {"electrons_per_atom": 4.8, "centre_eV": -2.0, "lower_mark_eV": -3.3, "upper_mark_eV": -1.0}}, "shares_within_0.3_eV_of_the_valence_band_top_percent": {"S 3p": 76, "Tl 6s": 16, "Y 4d": 3, "the rest": 5}, "shares_within_0.3_eV_of_the_conduction_band_bottom_percent": {"Y 4d": 53, "Tl 6p": 13, "S 3p": 9, "the rest": 24}, "shares_of_the_highest_filled_state_percent": {"S 3p": 79, "Tl 6s": 15, "Y 4d": 1, "the rest": 5}, "shares_of_the_lowest_empty_state_percent": {"Y 4d": 64, "S 3p": 7, "the rest": 29}}, "ground_state": {"method": "r²SCAN+rVV10", "program": "our DFT code", "energy_above_hull_meV_per_atom": 2, "magnetic_order": "none"}, "notes_on_the_results": {"notes": ["Part of Tl 6p lies far down, among the s bands, which pull its lower mark down to −11.9 eV, and can pull its centre too, which comes out at −4.47 eV, so neither is given as a value.", "Part of Y 4d lies far down, among the s bands, which pull its lower mark down to −11.7 eV, and can pull its centre too, which comes out at −3.36 eV, so neither is given as a value.", "The highest energy at which Cs 5p holds most of the states is −8.01 eV, and the next band begins 2.10 eV above that."]}, "run_times": {"this_property": ["Our DFT code, r²SCAN+rVV10 single point with density of states (8 atoms, 147 k-points, 1,024-point k-mesh for the density of states): 19 s on 16 vCPUs (Intel Xeon)."]}}